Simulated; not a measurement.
{"formula": "Zr4AuInC2", "space_group": "P-6m2", "property": "relaxed structure and formation energy", "method": {"name": "r²SCAN", "program": "dft", "known_error": "On alloys and other crystals with few anions or none in our tests, it missed measured formation enthalpies by 0.05 eV per atom and volumes by 1.5% on average. Its competing phases and elements may have used any of our builds. Put on one zero, their energies agreed within 0.13 meV per atom in nine of ten, but about one magnetic run in fifty ended in another state."}, "notes": ["A learned potential took the relaxation's first steps, and DFT finished it. No distortion of lower symmetry was looked for, except any that an order of spins or orbitals brings, so the crystal may be unstable against one.", "The values with spin–orbit coupling rest on a further run, with no atom moved and the spins started along c. All the others leave it out.", "The hull is built from a list of measured and predicted phases of these elements, in the same method. Most of those were relaxed by a learned potential and then loosely by DFT, which in a few left the potential's cell as it was.", "In our tests the cohesive energies of 22 transition metals missed by 0.4 eV per atom on average, and a compound carries its elements' errors in proportion.", "The states at the Fermi level are averaged over about 0.1 eV.", "A label such as Zr1 counts that element's sites, in the structure's order.", "Our list of phases has no other structure of this formula, so none was compared."], "caution": "Some of these results are doubtful; see the notes after them.", "structure": {"cell": {"a": 3.35, "c": 14.584}, "sites": [["Zr", "2g", 0, 0, 0.3274], ["Zr", "2h", "1/3", "2/3", 0.1541], ["Au", "1a", 0, 0, 0], ["In", "1d", "1/3", "2/3", 0.5], ["C", "2i", "2/3", "1/3", 0.2426]], "relaxed_in": "r²SCAN", "before_relaxation": {"source": "a calculated one from the Open Quantum Materials Database", "space_group": "P-6m2", "cell": {"a": 3.354, "c": 14.689}, "sites": [["Zr", "2g", 0, 0, 0.3282], ["Zr", "2h", "1/3", "2/3", 0.1554], ["Au", "1a", 0, 0, 0], ["In", "1d", "1/3", "2/3", 0.5], ["C", "2i", "2/3", "1/3", 0.2436]]}}, "values": {"formation_energy_eV_per_atom": -0.79, "energy_above_hull_meV_per_atom": 51, "cohesive_energy_eV_per_atom": 6.27, "band_gap_eV": 0.0, "states_at_fermi_level_per_eV_per_atom": 0.5, "unenhanced_sommerfeld_coefficient_mJ_per_K2_per_mol_of_atoms": 1.17, "density_g_per_cm3": 8.21, "volume_Å3_per_atom": 17.72, "magnetic_order": "ferromagnetic", "kind_of_order_is_decided_in_this_method": false, "net_moment_μB_per_formula_unit": 0.68, "formation_energy_with_spin_orbit_eV_per_atom": -0.797, "band_gap_with_spin_orbit_eV": 0.0, "states_at_fermi_level_with_spin_orbit_per_eV_per_atom": 0.55, "dimensions_of_bonding": 3, "is_polar": false, "nearest_neighbours_Å": {"Zr–C": 2.3, "Zr–Au": 2.97, "Zr–In": 3.17}, "neighbours": {"Zr1": "3 C at 2.30 Å, 3 In at 3.17 Å and 9 Zr (3 at 3.18 and 6 at 3.35 Å)", "Zr2": "3 C at 2.33 Å, 3 Au at 2.97 Å and 9 Zr (3 at 3.18 and 6 at 3.35 Å)", "Au": "6 Zr at 2.97 Å and 6 Au at 3.35 Å [anticuboctahedron]", "In": "6 Zr at 3.17 Å and 6 In at 3.35 Å [anticuboctahedron]", "C": "6 Zr (3 at 2.30 and 3 at 2.33 Å) [CZr₆ octahedron, angles 87 to 94°]"}, "lowest_mixture_of_other_formulas": [{"formula": "Zr3InC2", "space_group": "P6_3/mmc", "share_of_atoms": 0.577, "formation_energy_eV_per_atom": -0.916, "structure_is_from": "Alexandria"}, {"formula": "Zr7Au10", "space_group": "Cmce", "share_of_atoms": 0.164, "formation_energy_eV_per_atom": -0.652, "structure_is_by_analogy": true}, {"formula": "Zr3AuC", "space_group": "Cmcm", "share_of_atoms": 0.144, "formation_energy_eV_per_atom": -0.756, "structure_is_from": "OQMD"}, {"formula": "Zr2InC", "space_group": "P6_3/mmc", "share_of_atoms": 0.115, "formation_energy_eV_per_atom": -0.832, "structure_is_from": "the Materials Project"}], "energy_above_that_mixture_meV_per_atom": 51}, "notes_on_the_results": {"notes": ["Through its 3 C, each Zr shares edges with 3 Zr, and corners with 9 Zr (Zr–C–Zr 92 to 179°). That count leaves out Au and In.", "The formation energy is relative to ω-Zr (lower in r²SCAN than its usual form), fcc Au, tetragonal In and graphite.", "The magnetic order is undecided, since the lowest states are too close to rank with confidence. DFT often gives a metal weak moments that the real one lacks, so this one's may not be real."]}, "run_times": {"relaxation_and_ground_state": ["The learned potential PET-MAD, first guess at the structure, which DFT may not use (8 atoms): 16 s on 4 vCPUs (Intel Xeon).", "r²SCAN single point, 10 runs (8 atoms): from 9 s (363 k-points, light settings) to 47 s (900 k-points, spin-polarised) on 4 vCPUs, summing to 3.5 min.", "r²SCAN single point, 3 runs (16 atoms, spin-polarised, light settings): from 17 s (242 k-points) to 74 s (162 k-points) on 16 vCPUs (AMD EPYC), summing to 2.0 min.", "r²SCAN relaxation, 3 runs (8 atoms): from 14 s (363 k-points, spin-polarised, 5 steps) to 23 s (900 k-points, spin-polarised, 4 steps) on 16 vCPUs (AMD EPYC), summing to 51 s.", "r²SCAN relaxation (8 atoms, 363 k-points, 4 steps): 15 s on 4 vCPUs (Intel Xeon).", "r²SCAN single point with band energies (8 atoms, 900 k-points, bands at 150 k-points, spin-polarised): 27 s on 16 vCPUs (AMD EPYC).", "r²SCAN single point with density of states (8 atoms, 162 k-points, 1,296-point k-mesh for the density of states, spin-polarised): 12 s on 16 vCPUs (AMD EPYC).", "r²SCAN+SOC single point with density of states (8 atoms, 162 k-points, 1,296-point k-mesh for the density of states): 32 s on 16 vCPUs (AMD EPYC).", "Together these used 81 vCPU-minutes."]}}